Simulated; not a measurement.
{"formula": "NbFe4Zn", "space_group": "F-43m", "property": "magnetocrystalline anisotropy and orbital moments", "method": {"name": "r²SCAN with spin–orbit coupling, by second variation with a local stand-in for r²SCAN's exchange–correlation kernel in the spins' response", "program": "dft", "known_error": "We haven't tested its orbital moments against measurements."}, "notes": ["Orbital moments are means over a site's atoms, within atomic spheres, in second variation, and positive where parallel to the atom's spin.", "The finest k-mesh has 512 points, with 55 empty bands and a smearing of 0.1 eV.", "The remaining notes are on the crystal's structure and ground state.", "r²SCAN puts the magnetic metals Cr, Fe and Co too low in energy beside many of their compounds, so one that has been made can seem unstable, most of all where that element is among its competing phases.", "r²SCAN can give a metal moments that are too large, or that the real one lacks, and can choose the wrong order."], "structure": {"cell": {"a": 6.761}, "sites": [["Nb", "4a", 0, 0, 0], ["Fe", "16e", 0.6243, 0.6243, 0.6243], ["Zn", "4c", 0.25, 0.25, 0.25]], "relaxed_in": "r²SCAN", "starting_structure": "a calculated one from the Open Quantum Materials Database"}, "values": {"anisotropy_constant_MJ_per_m3": null, "spin_magnetisation_T": 1.09, "orbital_moments_μB": {"spins along a": {"Nb": -0.027, "Fe": 0.043}}}, "ground_state": {"method": "r²SCAN", "program": "dft", "energy_above_hull_meV_per_atom": 71, "magnetic_order": "ferrimagnetic"}, "notes_on_the_results": {"notes": ["Spin–orbit coupling is added to the collinear state by second variation. In r²SCAN the spin moments within atomic spheres are Nb −1.03, Fe 2.28, Zn −0.10 μB.", "The crystal and its order are cubic, so to second order in the coupling no direction is favoured. The fourth-order constant that is left isn't calculated. In a metal it is usually some hundredths of a MJ/m³, but can be much more where an atom has a large orbital moment."]}, "run_times": {"this_property": ["r²SCAN single point with force-theorem magnetic anisotropy (6 atoms, 8×8×8 k-mesh, spin-polarised): 36 s on 4 vCPUs (AMD EPYC)."]}}